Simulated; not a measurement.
{"formula": "RbPd2F5", "space_group": "Imma", "property": "infrared spectrum", "method": {"name": "r²SCAN, from the harmonic vibrations at Γ and the Born charges, with those charges from Berry phases, and with the electronic permittivity in HSE06", "program": "dft", "known_error": "In our tests of r²SCAN on 200 measured infrared and Raman lines of 41 crystals, half of the frequencies were within 1.6% and nine in ten within 7%, soft ones worst, but no intensity was compared with a measurement; none of those tests was on a magnet."}, "notes": ["In our tests HSE06's electronic permittivity was 5% below the measured one in MnO, and 7 to 25% below PBEsol+U's in four oxides.", "By symmetry, the optical modes are 5Ag + 3B1g + 5B2g + 5B3g, seen in Raman spectra alone; 8B1u + 7B2u + 7B3u, seen in infrared spectra alone; and 5Au, seen in neither.", "Only a few kinds of bond are examined in naming a mode's motion, so it may also stretch others.", "The lines are at their harmonic, transverse frequencies. Stability away from Γ wasn't calculated. Intensities are areas, averaged over directions and for a mole of the formula as it's written. A relative one has the largest as 100, and is null where symmetry forbids the line. Brackets give the direction of the field that is absorbed. Only the main shares of the kinetic energy are given.", "The remaining notes are on the crystal's structure and ground state.", "r²SCAN can choose the wrong magnetic order, or give one to a crystal that really has none."], "caution": "The crystal's structure or ground state is in some doubt; see the notes after the results.", "structure": {"cell": {"a": 6.306, "b": 7.747, "c": 10.636}, "sites": [["Rb", "4e", 0, 0.25, 0.6007], ["Pd", "4a", 0, 0, 0], ["Pd", "4c", 0.25, 0.25, 0.25], ["F", "4e", 0, 0.25, 0.9098], ["F", "16j", 0.2341, 0.0705, 0.381]], "relaxed_in": "r²SCAN", "starting_structure": "a calculated one from the Materials Project"}, "values": {"infrared_active_lines": 22, "strongest_line_cm-1": 508, "its_intensity_km_per_mol": 486, "total_intensity_km_per_mol": 1551, "highest_polar_longitudinal_frequency_cm-1": 574, "lines": [{"frequency_cm-1": 46, "symmetry": "B1u (∥ c)", "relative_intensity": 4, "raman_active": false, "kinetic_energy": "Rb 77%, Pd 17%"}, {"frequency_cm-1": 54, "symmetry": "Ag", "relative_intensity": null, "raman_active": true, "kinetic_energy": "Rb 99%"}, {"frequency_cm-1": 59, "symmetry": "B1g", "relative_intensity": null, "raman_active": true, "kinetic_energy": "F 100%"}, {"frequency_cm-1": 68, "symmetry": "B3g", "relative_intensity": null, "raman_active": true, "kinetic_energy": "F 69%, Rb 31%"}, {"frequency_cm-1": 69, "symmetry": "B2g", "relative_intensity": null, "raman_active": true, "kinetic_energy": "Rb 94%"}, {"frequency_cm-1": 74, "symmetry": "B3u (∥ a)", "relative_intensity": 6, "raman_active": false, "kinetic_energy": "Rb 77%, Pd 16%"}, {"frequency_cm-1": 87, "symmetry": "B2u (∥ b)", "relative_intensity": 3, "raman_active": false, "kinetic_energy": "Rb 73%, Pd 22%"}, {"frequency_cm-1": 89, "symmetry": "Au", "relative_intensity": null, "raman_active": false, "kinetic_energy": "Pd 66%, F 34%"}, {"frequency_cm-1": 95, "symmetry": "B3u (∥ a)", "relative_intensity": 0, "raman_active": false, "kinetic_energy": "Pd 67%, F 33%"}, {"frequency_cm-1": 97, "symmetry": "B1u (∥ c)", "relative_intensity": 0, "raman_active": false, "kinetic_energy": "Pd 70%, F 29%"}, {"frequency_cm-1": 101, "symmetry": "B3g", "relative_intensity": null, "raman_active": true, "kinetic_energy": "Rb 69%, F 31%"}, {"frequency_cm-1": 107, "symmetry": "B2u (∥ b)", "relative_intensity": 0, "raman_active": false, "kinetic_energy": "Pd 84%, F 16%"}, {"frequency_cm-1": 110, "symmetry": "B2g", "relative_intensity": null, "raman_active": true, "kinetic_energy": "F 94%"}, {"frequency_cm-1": 120, "symmetry": "B1u (∥ c)", "relative_intensity": 0, "raman_active": false, "kinetic_energy": "Pd 70%, F 30%"}, {"frequency_cm-1": 121, "symmetry": "Au", "relative_intensity": null, "raman_active": false, "kinetic_energy": "Pd 67%, F 33%"}, {"frequency_cm-1": 147, "symmetry": "B2u (∥ b)", "relative_intensity": 4, "raman_active": false, "kinetic_energy": "Pd 70%, F 25%"}, {"frequency_cm-1": 149, "symmetry": "B3u (∥ a)", "relative_intensity": 1, "raman_active": false, "kinetic_energy": "Pd 52%, F 47%"}, {"frequency_cm-1": 179, "symmetry": "B2g", "relative_intensity": null, "raman_active": true, "kinetic_energy": "F 100%"}, {"frequency_cm-1": 182, "symmetry": "B1u (∥ c)", "relative_intensity": 6, "raman_active": false, "kinetic_energy": "Pd 83%, F 17%"}, {"frequency_cm-1": 186, "symmetry": "B3u (∥ a)", "relative_intensity": 2, "raman_active": false, "kinetic_energy": "F 61%, Pd 39%"}, {"frequency_cm-1": 186, "symmetry": "Ag", "relative_intensity": null, "raman_active": true, "kinetic_energy": "F 100%"}, {"frequency_cm-1": 216, "symmetry": "Ag", "relative_intensity": null, "raman_active": true, "kinetic_energy": "F 100%"}, {"frequency_cm-1": 223, "symmetry": "B1g", "relative_intensity": null, "raman_active": true, "kinetic_energy": "F 100%"}, {"frequency_cm-1": 223, "symmetry": "B2u (∥ b)", "relative_intensity": 1, "raman_active": false, "kinetic_energy": "F 91%"}, {"frequency_cm-1": 224, "symmetry": "Au", "relative_intensity": null, "raman_active": false, "kinetic_energy": "F 85%"}, {"frequency_cm-1": 233, "symmetry": "B3u (∥ a)", "relative_intensity": 0, "raman_active": false, "kinetic_energy": "F 82%, Pd 18%"}, {"frequency_cm-1": 242, "symmetry": "B2g", "relative_intensity": null, "raman_active": true, "kinetic_energy": "F 100%"}, {"frequency_cm-1": 243, "symmetry": "B1u (∥ c)", "relative_intensity": 0, "raman_active": false, "kinetic_energy": "F 81%, Pd 19%"}, {"frequency_cm-1": 264, "symmetry": "B3g", "relative_intensity": null, "raman_active": true, "kinetic_energy": "F 100%"}, {"frequency_cm-1": 284, "symmetry": "B1u (∥ c)", "relative_intensity": 9, "raman_active": false, "kinetic_energy": "F 55%, Pd 45%", "motion": "stretches Pd–F"}, {"frequency_cm-1": 291, "symmetry": "Ag", "relative_intensity": null, "raman_active": true, "kinetic_energy": "F 100%"}, {"frequency_cm-1": 334, "symmetry": "B1u (∥ c)", "relative_intensity": 7, "raman_active": false, "kinetic_energy": "F 82%, Pd 18%", "motion": "stretches Pd–F"}, {"frequency_cm-1": 337, "symmetry": "B3u (∥ a)", "relative_intensity": 37, "raman_active": false, "kinetic_energy": "F 69%, Pd 31%", "motion": "stretches Pd–F"}, {"frequency_cm-1": 338, "symmetry": "B2u (∥ b)", "relative_intensity": 0, "raman_active": false, "kinetic_energy": "F 81%, Pd 19%", "motion": "stretches Pd–F"}, {"frequency_cm-1": 339, "symmetry": "Au", "relative_intensity": null, "raman_active": false, "kinetic_energy": "F 70%, Pd 30%", "motion": "stretches Pd–F"}, {"frequency_cm-1": 369, "symmetry": "B3g", "relative_intensity": null, "raman_active": true, "kinetic_energy": "F 100%", "motion": "stretches Pd–F"}, {"frequency_cm-1": 379, "symmetry": "B2u (∥ b)", "relative_intensity": 56, "raman_active": false, "kinetic_energy": "F 85%, Pd 15%", "motion": "stretches Pd–F"}, {"frequency_cm-1": 432, "symmetry": "B1g", "relative_intensity": null, "raman_active": true, "kinetic_energy": "F 100%", "motion": "stretches Pd–F"}, {"frequency_cm-1": 478, "symmetry": "B3g", "relative_intensity": null, "raman_active": true, "kinetic_energy": "F 100%", "motion": "stretches Pd–F"}, {"frequency_cm-1": 479, "symmetry": "B2g", "relative_intensity": null, "raman_active": true, "kinetic_energy": "F 100%", "motion": "stretches Pd–F"}, {"frequency_cm-1": 508, "symmetry": "B1u (∥ c)", "relative_intensity": 100, "raman_active": false, "kinetic_energy": "F 75%, Pd 25%", "motion": "stretches Pd–F"}, {"frequency_cm-1": 508, "symmetry": "B2u (∥ b)", "relative_intensity": 74, "raman_active": false, "kinetic_energy": "F 74%, Pd 26%", "motion": "stretches Pd–F"}, {"frequency_cm-1": 516, "symmetry": "Ag", "relative_intensity": null, "raman_active": true, "kinetic_energy": "F 100%", "motion": "stretches Pd–F"}, {"frequency_cm-1": 525, "symmetry": "B3u (∥ a)", "relative_intensity": 6, "raman_active": false, "kinetic_energy": "F 78%, Pd 22%", "motion": "stretches Pd–F"}, {"frequency_cm-1": 526, "symmetry": "Au", "relative_intensity": null, "raman_active": false, "kinetic_energy": "F 77%, Pd 23%", "motion": "stretches Pd–F"}]}, "ground_state": {"method": "r²SCAN", "program": "dft", "energy_above_hull_meV_per_atom": 4, "magnetic_order": "antiferromagnetic"}, "notes_on_the_results": {"notes": ["The Born charges, as means over directions and each element's atoms, are 1.30 for Rb, 2.04 for Pd and −1.08 for F. A line's dipole needn't follow from the mean Born charges, since their principal values run from 0.24 to 2.61 for Pd and from −1.99 to −0.43 for F.", "The remaining notes are on the crystal's structure and ground state.", "Without a U, the gap in r²SCAN of a compound with moments on an open d shell can be several times too narrow."]}, "run_times": {"this_property": ["r²SCAN finite-difference Γ-point phonons with their ground state (16 atoms, 96 k-points, spin-polarised): 6.0 min on 16 vCPUs (AMD EPYC).", "r²SCAN single point with Berry-phase polarisation, 17 runs (16 atoms, 6×6×6 k-mesh, spin-polarised): 16 to 53 s each on 16 vCPUs (AMD EPYC), summing to 11 min.", "HSE06 single point (16 atoms, 32 k-points, spin-polarised): 47 s on 16 vCPUs (AMD EPYC).", "HSE06 DFPT permittivity and Born charges with their ground state (16 atoms, 32 k-points, 64-point k-mesh for the field's response in a reduced basis, 2×2×2 k-mesh for the exact exchange in that response, spin-polarised): 73 min on 32 vCPUs (AMD EPYC).", "Together these used 44 vCPU-hours."]}}